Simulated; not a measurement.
{"formula": "Nb8PdGe2Sb4", "space_group": "I-42m", "property": "plasma frequency and Fermi velocity", "method": {"name": "r²SCAN", "program": "The DFT code and BoltzTraP2 26.3.1", "known_error": "In our tests on 28 metals, its plasma frequencies missed the measured ones by 13% in the median and were mostly too high, most of all in the magnets Fe and FeSn, at 1.7 and 2.6 times the measured."}, "notes": ["BoltzTraP2 interpolated the bands from 110 irreducible k-points. The sums over the Fermi surface are at 300 K, without spin–orbit coupling. The plasma frequency is Drude's, unscreened. All electrons are taken to have one mean free path λ, which isn't calculated. Correlations that make electrons heavier are left out."], "values": {"plasma_frequency_eV": 2.86, "rms_fermi_velocity_1e5_m_per_s": 3.38, "resistivity_times_mean_free_path_1e-16_ohm_m2": 21.9, "lowest_plasma_frequency_eV": 2.82, "highest_plasma_frequency_eV": 2.95, "resistivity_times_mean_free_path_along_best_axis_1e-16_ohm_m2": 19.4, "resistivity_times_mean_free_path_along_worst_axis_1e-16_ohm_m2": 23.5}, "structure": {"cell": {"a": 10.525, "c": 5.04}, "sites": [["Nb", "16j", 0.0819, 0.2884, 0.2444], ["Pd", "2a", 0, 0, 0], ["Ge", "4c", 0, 0.5, 0], ["Sb", "8i", 0.1521, 0.1521, 0.7267]], "relaxed_in": "r²SCAN", "starting_structure": "a calculated one, made by putting other elements into a structure from the Materials Project or the Crystallography Open Database and relaxing it with the learned potential PET-OMat"}, "ground_state": {"method": "r²SCAN", "program": "dft", "energy_above_hull_meV_per_atom": 19, "magnetic_order": "none"}, "notes_on_the_results": {"notes": ["The plasma frequency is 2.82 eV in the ab plane and 2.95 along c, with a root mean square of 2.86. On their own k-mesh, these sums have 0.51 states per eV and atom at the Fermi level.", "The resistivity times λ is 23.5 × 10⁻¹⁶ Ω m² in the ab plane and 19.4 along c, with a harmonic mean of 21.9."]}, "run_times": {"this_property": ["r²SCAN single point with band energies, 3 runs (15 atoms, 160 k-points): from 16 s (bands at 42 k-points) to 85 s (bands at 320 k-points) on 16 vCPUs, summing to 1.9 min.", "BoltzTraP2, band interpolation and Boltzmann transport, 2 runs (15 atoms): 4 s (5 bands, 42 irreducible k-points) and 5 s (6 bands, 110 irreducible k-points) on 4 vCPUs (Intel Xeon).", "Together these used 32 vCPU-minutes."]}}